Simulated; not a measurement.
{"formula": "Sr3CoNbO7", "space_group": "P1", "property": "band gap", "method": {"name": "HSE06, without phonons or spin–orbit coupling", "program": "dft", "known_error": "In our tests on 44 magnetic insulators of 3d metals, HSE06 missed the measured gap, mostly an edge of absorption, by 0.7 eV on average, and was usually too wide."}, "notes": ["Whether the gap is direct is judged in the zone of the magnetic cell, which is twice as large as the crystal's primitive cell and folds its bands.", "HSE06 can hold up moments and open a false gap in a compound that is really a metal, as many with one d electron or a mixed valence are.", "The remaining notes are on the crystal's structure and ground state.", "r²SCAN+U can choose the wrong magnetic order, or give one to a crystal that really has none."], "caution": "The crystal's structure or ground state is in some doubt; see the notes after the results.", "structure": {"cell": {"a": 7.861, "b": 8.794, "c": 10.918, "alpha": 94.63, "beta": 100.38, "gamma": 116.54}, "sites": [["Sr", "1a", 0, 0, 0], ["Sr", "1a", 0.0308, 0.6873, 0.7471], ["Sr", "1a", 0.1639, 0.107, 0.4208], ["Sr", "1a", 0.2512, 0.5027, -0.0001], ["Sr", "1a", 0.2834, 0.1882, 0.748], ["Sr", "1a", 0.4069, 0.605, 0.4179], ["Sr", "1a", 0.5017, 1.0021, 0.0014], ["Sr", "1a", 0.5313, 0.6885, 0.7475], ["Sr", "1a", 0.6523, 0.1058, 0.42], ["Sr", "1a", 0.7514, 0.5015, 0.0013], ["Sr", "1a", 0.7793, 0.1894, 0.748], ["Sr", "1a", 0.9076, 0.6068, 0.4172], ["Co", "1a", 0.0972, 0.3982, 0.5913], ["Co", "1a", 0.348, 0.8988, 0.5941], ["Co", "1a", 0.599, 0.401, 0.5939], ["Co", "1a", 0.8479, 0.9003, 0.5916], ["Nb", "1a", 0.1968, 0.7987, 0.1895], ["Nb", "1a", 0.4462, 0.2989, 0.1893], ["Nb", "1a", 0.6973, 0.7996, 0.19], ["Nb", "1a", 0.9472, 0.2981, 0.1897], ["O", "1a", 0.0208, 0.3378, 0.3686], ["O", "1a", 0.0721, 0.547, 0.1834], ["O", "1a", 0.1004, 0.8936, 0.5756], ["O", "1a", 0.1235, 0.7485, 0.9952], ["O", "1a", 0.1607, 0.4376, 0.7781], ["O", "1a", 0.1904, 0.2947, 0.1717], ["O", "1a", 0.2078, 0.6302, 0.5722], ["O", "1a", 0.265, 0.8464, 0.3686], ["O", "1a", 0.3157, 0.0461, 0.1786], ["O", "1a", 0.3531, 0.3979, 0.5784], ["O", "1a", 0.3839, 0.2523, 0.9949], ["O", "1a", 0.4133, 0.9354, 0.7815], ["O", "1a", 0.4448, 0.7989, 0.1808], ["O", "1a", 0.4698, 0.1473, 0.5833], ["O", "1a", 0.5035, 0.3407, 0.3682], ["O", "1a", 0.5675, 0.5476, 0.1835], ["O", "1a", 0.5806, 0.8931, 0.5751], ["O", "1a", 0.6221, 0.7471, 0.995], ["O", "1a", 0.6772, 0.4581, 0.7811], ["O", "1a", 0.6968, 0.2989, 0.1886], ["O", "1a", 0.7227, 0.6587, 0.5723], ["O", "1a", 0.7675, 0.8493, 0.369], ["O", "1a", 0.8191, 0.0453, 0.1759], ["O", "1a", 0.8312, 0.3963, 0.5718], ["O", "1a", 0.8664, 0.2527, 0.9951], ["O", "1a", 0.9216, 0.9544, 0.7784], ["O", "1a", 0.9419, 0.7934, 0.1802], ["O", "1a", 0.9652, 0.1447, 0.5732]], "relaxed_in": "r²SCAN+U (U = 2.3 eV on Co)", "starting_structure": "a calculated one from the Materials Project"}, "values": {"band_gap_eV": 1.48, "gap_type": "indirect", "least_direct_gap_eV": 1.86, "sizes_of_the_largest_moments_within_atomic_spheres_μB": {"Co": 2.97, "O": 0.15}}, "ground_state": {"method": "r²SCAN+U", "program": "dft", "energy_above_hull_meV_per_atom": 42, "band_gap_eV": 0.56, "magnetic_order": "antiferromagnetic", "kind_of_order_is_decided_in_this_method": false}, "notes_on_the_results": {"notes": ["The remaining notes are on the crystal's structure and ground state.", "Another structure of this formula, one from the Materials Project in space group Aea2, lies 10 meV per atom below the crystal."]}, "run_times": {"this_property": ["HSE06 single point with band energies (96 atoms, 4 k-points, bands at 3 k-points, spin-polarised): 4.0 min on 32 vCPUs (AMD EPYC)."]}}